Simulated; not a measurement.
{"formula": "Rh2CrSi", "space_group": "I4/mmm", "property": "optical response and colour of a metal", "method": {"name": "r²SCAN", "program": "dft", "known_error": "In our tests on 21 metals, its reflectance near 633 nm missed the measured one by 4 percentage points in the median, but by 19 to 28 in copper, TiN and AuAl₂, and in an earlier test by 38 in VN."}, "notes": ["The spectrum is that of independent particles, without local fields or spin–orbit coupling. The free electrons' damping isn't calculated, but taken as 0.1 eV. The transitions between bands are smeared by 0.1 eV, and their lifetimes, which would smooth peaks and dips, are left out.", "A reflectance is a flat surface's at normal incidence, and the colour is that of its mirror reflection in daylight. They and ε are means over polarisations. The film is free-standing and has that mean ε, and the sunlight is AM1.5G. The sphere is far smaller than the wavelength, and a value for a range is a mean over photon energy.", "These are the figures of the magnetic order that is given, and can change much with that order. The plasma energy and colour can be far off if the moments are false.", "The lowest plasmon is taken as the first energy at which ε₁ rises through zero with an ε₂ under 2, or under 5 if that zero is sharp. The strongest peak of energy loss can lie far higher. Over 8 eV ε₁ often grazes zero, so the plasmon can be many eV wide, and another zero could have counted. Its energy hasn't been tested against measurement.", "The remaining notes are on the crystal's structure and ground state.", "r²SCAN can give a metal moments that are too large, or that the real one lacks, and can choose the wrong order."], "structure": {"cell": {"a": 3.898, "c": 6.868}, "sites": [["Rh", "4d", 0, 0.5, 0.25], ["Cr", "2a", 0, 0, 0], ["Si", "2b", 0, 0, 0.5]], "relaxed_in": "r²SCAN", "starting_structure": "a calculated one from the Alexandria database"}, "values": {"unscreened_plasma_energy_of_free_electrons_eV": 2.7, "least_unscreened_plasma_energy_over_polarisations_eV": 2.18, "polarisation_of_plasmon_and_onset": "along c", "lowest_plasmon_eV": 17.41, "interband_onset_eV": null, "reflectance_percent": {"450 nm": 60, "550 nm": 63, "633 nm": 59, "650 nm": 59}, "permittivity_at_633_nm": {"ε1": 17, "ε2": 38}, "interband_ε2": {"0.5 eV": 18, "0.75 eV": 9.6, "1 eV": 10, "1.25 eV": 28, "1.5 eV": 38, "2 eV": 39, "3 eV": 21, "5 eV": 10}, "colour_CIELAB": {"L*": 83, "a*": -3, "b*": 2, "C*": 4}, "sunlight_absorbed_by_an_opaque_piece_percent": 42, "daylight_through_a_10_nm_film_percent": 10, "width_of_hyperbolic_range_eV": 0.0, "absorption_of_a_small_sphere_in_water_um2_per_um3": {"400 to 700 nm": 8.8, "700 to 1350 nm": 2.0}, "mean_interband_ε2_from_800_to_2500_nm": 20}, "ground_state": {"method": "r²SCAN", "program": "dft", "energy_above_hull_meV_per_atom": 0, "magnetic_order": "antiferromagnetic"}, "notes_on_the_results": {"notes": ["The free electrons' plasma energy is 2.70 eV (2.2 across c and 3.5 along c). The plasmon is given for light polarised along c, where the crystal conducts best. That polarisation's ε₁ first rises through zero at 0.70 eV, but with an ε₂ of 13 that is too damped to count as a plasmon. The lowest zero that is sharp, or has little loss, is the plasmon at 17.41 eV.", "Up to 8 eV, the mean ε₂ of the transitions between bands has a local peak of 42 at 2.2 eV. For light polarised along c, the ε₂ of the transitions between bands is already over 1 at 0.3 eV, the lowest energy that is looked at, so no onset is given. A clear window, in which it stays under 1 just above the plasmon, is looked for only where the plasmon lies under 5 eV.", "At 633 nm, depending on the polarisation, it reflects 61% across c and 57% along c, a contrast of 3 points by the unrounded values.", "The absorption of a small sphere of it in water has no strong, clear peak between 0.5 and 5 eV, but rises to 52 μm² per μm³ by 5 eV. The sphere's plasmon needs ε₁ near −3.5 and a small ε₂.", "From 7.31 eV to 7.60 eV, ε₁ is negative for one polarisation and positive for another, and that is the widest of several such stretches. But to count as hyperbolic it has to be larger in size than ε₂ in both, and no such range is 0.05 eV wide. Within that stretch it comes nearest at 7.44 eV, where ε is 0.50 + 5.6i across c and −1.9 + 5.2i along c."]}, "run_times": {"this_property": ["r²SCAN single point with independent-particle optics (8 atoms, 810 k-points, 405-point k-mesh for the optics, 118 bands, k·p interpolation between the k-points, spin-polarised): 3.5 min on 4 vCPUs (Intel Xeon)."]}}